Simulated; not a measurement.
{"formula": "LaCeRu2Sn2", "space_group": "Cm", "property": "relaxed structure and formation energy", "method": {"name": "r²SCAN", "program": "dft", "known_error": "On alloys and other crystals with few anions or none in our tests, it missed measured formation enthalpies by 0.05 eV per atom and volumes by 1.5% on average. Its competing phases and elements may have used any of our builds. Put on one zero, their energies agreed within 0.13 meV per atom in nine of ten, but about one magnetic run in fifty ended in another state."}, "notes": ["The values with spin–orbit coupling rest on a further run, with no atom moved. All the others leave it out.", "The hull is built from a list of measured and predicted phases of these elements, in the same method. Most of those were relaxed by a learned potential and then loosely by DFT, which in a few left the potential's cell as it was.", "In our tests the cohesive energies of 22 transition metals missed by 0.4 eV per atom on average, and a compound carries its elements' errors in proportion.", "The states at the Fermi level are averaged over about 0.1 eV.", "A label such as Ru1 counts that element's sites, in the structure's order.", "Our list of phases has no other structure of this formula, so none was compared.", "The relaxed crystal is itself among the listed phases, one from the Materials Project.", "r²SCAN leaves the 4f electron of trivalent Ce at the Fermi level, which can make an insulator a metal. A partly filled 4f shell has several states in r²SCAN, and a calculation can end in one that is up to 0.1 eV per atom above the lowest. r²SCAN puts grey tin, the reference for Sn, about 0.1 eV per atom too far below white tin, the metal (against the real difference in Mehl et al., arXiv:2010.07168). So a metal's formation energy can be about 0.1 eV too high for each Sn atom, as our fit to measured intermetallics also finds, with a wide scatter. That changes its energy above the hull only where elemental Sn is a competing phase."], "structure": {"cell": {"a": 11.912, "b": 4.802, "c": 5.104, "beta": 104.23}, "sites": [["La", "2a", 0, 0, 0], ["Ce", "2a", 0.2687, 0, 0.6677], ["Ru", "2a", 0.3123, 0, 0.1185], ["Ru", "2a", 0.9328, 0, 0.4555], ["Sn", "2a", 0.5369, 0, 0.5142], ["Sn", "2a", 0.7121, 0, 0.1551]], "relaxed_in": "r²SCAN", "before_relaxation": {"source": "a calculated one from the Materials Project", "space_group": "Cm", "cell": {"a": 11.769, "b": 4.846, "c": 5.105, "beta": 102.61}, "sites": [["La", "2a", 0, 0, 0], ["Ce", "2a", 0.265, 0, 0.6464], ["Ru", "2a", 0.3139, 0, 0.1614], ["Ru", "2a", 0.9353, 0, 0.4681], ["Sn", "2a", 0.5414, 0, 0.5132], ["Sn", "2a", 0.7147, 0, 0.1285]]}}, "values": {"formation_energy_eV_per_atom": -0.67, "energy_above_hull_meV_per_atom": 0, "cohesive_energy_eV_per_atom": 5.17, "band_gap_eV": 0.0, "states_at_fermi_level_per_eV_per_atom": 0.47, "unenhanced_sommerfeld_coefficient_mJ_per_K2_per_mol_of_atoms": 1.11, "density_g_per_cm3": 8.43, "volume_Å3_per_atom": 23.58, "magnetic_order": "none", "formation_energy_with_spin_orbit_eV_per_atom": -0.669, "band_gap_with_spin_orbit_eV": 0.0, "states_at_fermi_level_with_spin_orbit_per_eV_per_atom": 0.49, "dimensions_of_bonding": 3, "is_polar": true, "nearest_neighbours_Å": {"Ce–Ru": 2.23, "La–Ru": 2.64, "Ru–Sn": 2.68}, "neighbours": {"La": "5 Ru (2 at 2.64 to 2.70 and 3 at 3.43 to 3.62 Å, the nearest two 146° apart), 7 Sn at 3.43 to 3.70 Å and 4 Ce (2 at 3.73, 1 at 3.97 and 1 at 4.06 Å)", "Ce": "4 Ru (1 at 2.23, 1 at 2.97 and 2 at 3.43 Å, the nearest two 157° apart), 7 Sn at 3.47 to 3.64 Å and 4 La (2 at 3.73, 1 at 3.97 and 1 at 4.06 Å) [1 more Ru at 3.88 Å]", "Ru1": "2 Ce at 2.23 and 2.97 Å, 3 Sn (2 at 2.71 and 1 at 2.93 Å), 2 Ru at 3.09 Å and 3 La (2 at 3.43 and 1 at 3.62 Å)", "Ru2": "2 La at 2.64 and 2.70 Å, 3 Sn (2 at 2.68 and 1 at 2.70 Å), 2 Ru at 3.09 Å and 2 Ce at 3.43 Å", "Sn1": "3 Ru (2 at 2.68 and 1 at 2.93 Å), 2 Sn at 3.10 and 3.42 Å, 1 Ce at 3.47 Å and 4 La (2 at 3.50 and 2 at 3.56 Å) [2 more Ce at 3.60 Å]", "Sn2": "3 Ru (1 at 2.70 and 2 at 2.71 Å), 2 Sn at 3.10 and 3.42 Å, 2 La at 3.43 Å and 2 Ce at 3.49 Å [2 more Ce at 3.64 Å]"}, "lowest_mixture_of_other_formulas": [{"formula": "CeRuSn", "space_group": "C2/m", "share_of_atoms": 0.5, "formation_energy_eV_per_atom": -0.703, "structure_is_from": "the Materials Project"}, {"formula": "LaRuSn", "space_group": "C2/m", "share_of_atoms": 0.5, "formation_energy_eV_per_atom": -0.627, "structure_is_by_analogy": true}], "energy_above_that_mixture_meV_per_atom": -6}, "notes_on_the_results": {"notes": ["DFT reaches this structure both by itself and after a learned potential has taken the relaxation's first steps. No distortion of lower symmetry was looked for, except any that an order of spins or orbitals brings, so the crystal may be unstable against one.", "The formation energy is relative to double hcp La, fcc Ce, hcp Ru and grey Sn.", "No lower state came from starting with parallel or opposed spins."]}, "run_times": {"relaxation_and_ground_state": ["r²SCAN single point, 9 runs (6 atoms): from 16 s (240 k-points, light settings) to 45 s (240 k-points, spin-polarised, light settings) on 4 vCPUs (Intel Xeon), summing to 4.2 min.", "r²SCAN single point, 4 runs (12 atoms, spin-polarised, light settings): from 13 s (120 k-points) to 36 s (128 k-points) on 16 vCPUs, summing to 84 s.", "r²SCAN relaxation (6 atoms, 280 k-points, 9 steps): 12 s on 16 vCPUs (AMD EPYC).", "r²SCAN relaxation (6 atoms, 120 k-points, 9 steps): 40 s on 4 vCPUs (Intel Xeon).", "r²SCAN single point with band energies (6 atoms, 360 k-points, bands at 468 k-points): 28 s on 16 vCPUs (Intel Xeon).", "r²SCAN single point with density of states (6 atoms, 128 k-points, 1,024-point k-mesh for the density of states): 10 s on 16 vCPUs (Intel Xeon).", "r²SCAN+SOC single point with density of states (6 atoms, 128 k-points, 1,024-point k-mesh for the density of states): 21 s on 16 vCPUs (AMD EPYC).", "Together these used 61 vCPU-minutes."]}}